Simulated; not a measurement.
{"formula": "RaAg2O4", "space_group": "I4_1/a", "property": "band gap", "method": {"name": "HSE06, without phonons or spin–orbit coupling, but for the values that name the coupling", "program": "dft", "known_error": "In our one test on a compound with trivalent Cu, Ag or Au, the mixed-valent AgO, HSE06's gap was a few tenths of an eV narrower than the measured one, though it often overstates other metals' gaps between d levels."}, "notes": ["HSE06's band edges were sought on its k-mesh, at points where the ground state's bands lie at or near their edges, and where its own levels pointed to a narrower gap. So a place that symmetry doesn't fix is usually taken from those bands, and is only rough.", "The change that spin–orbit coupling makes to the gap is from HSE06 made self-consistent with it.", "Coordinates of k are in the reciprocal axes of the conventional cell.", "The remaining notes are on the crystal's structure and ground state.", "Nearly all the compounds of Ra from which the hull is built are copies of like elements' compounds, so a missing competing phase is likelier than usual."], "values": {"band_gap_eV": 2.41, "gap_type": "indirect", "valence_top_at": "near k = (0.49, 0.29, 0)", "conduction_bottom_at": "near k = (0, 0, 0.5)", "least_direct_gap_eV": 2.45, "least_direct_gap_at": "near k = (0.49, 0.29, 0)", "band_gap_with_spin_orbit_eV": 2.31, "gap_type_with_spin_orbit": "indirect, but nearly direct", "least_direct_gap_with_spin_orbit_eV": 2.34}, "structure": {"origin_choice": 2, "cell": {"a": 6.552, "c": 10.309}, "sites": [["Ag", "8c", 0, 0, 0], ["Ra", "4b", 0, 0.25, 0.625], ["O", "16f", 0.1424, 0.0087, 0.8281]], "relaxed_in": "r²SCAN", "starting_structure": "a guess, made by putting other elements into another crystal's structure, with its cell estimated from like compounds, by learned potentials and a fit to DFT's volumes"}, "ground_state": {"method": "r²SCAN", "program": "dft", "energy_above_hull_meV_per_atom": 0, "band_gap_eV": 1.27, "band_gap_with_spin_orbit_eV": 1.19, "magnetic_order": "none"}, "notes_on_the_results": {"notes": ["In hindsight, the test on AgO probably shows no error of HSE06's."]}, "run_times": {"this_property": ["HSE06 single point with band energies (14 atoms, 4×4×4 k-mesh, bands at 5 k-points): 34 s on 32 vCPUs (Intel Xeon).", "HSE06 single point with band energies (14 atoms, 16 k-points, bands at 3 k-points): 10 s on 16 vCPUs (AMD EPYC).", "HSE06+SOC single point with band energies (14 atoms, 16 k-points, bands at 3 k-points): 5.4 min on 32 vCPUs (Intel Xeon).", "Together these used 3.2 vCPU-hours."]}}